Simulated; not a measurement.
{"formula": "LiNdP4O12", "space_group": "C2/c", "property": "band gap under pressure", "method": {"name": "r²SCAN, from cells of slightly less and more volume with the shape and atoms relaxed, at 0 K", "program": "our DFT code", "known_error": "In our tests of r²SCAN on nine mostly stiff crystals without moments, the gap's dE/d ln V was on average 1.0 eV from the measured one and its dE/dP 7 meV per GPa, though a soft crystal's error per GPa can be many times that; none of those tests used our PAW files with 4f in the core."}, "notes": ["With 4f held in the core, the band edges are those of the other electrons, and the real crystal may have a 4f level between them.", "The remaining notes are on the crystal's structure and ground state.", "Nd is calculated as trivalent, with its 4f electrons held in the core, so their moment and levels are left out. Its PAW file is pslibrary's, regenerated with an added f projector that was set by agreement with VASP.", "The gap in r²SCAN is usually too narrow, but the 4f levels that are left out, above all Pr's and Tb's, can really lie inside a wide gap, and make the real one narrower still."], "caution": "The crystal's structure or ground state is in some doubt; see the notes after the results.", "values": {"gap_slope_with_pressure_meV_per_GPa": 70.1, "gap_slope_with_log_volume_eV": -4.01, "least_direct_gap_slope_with_log_volume_eV": -3.92, "hydrostatic_bulk_modulus_GPa": 57.2}, "structure": {"cell": {"a": 16.485, "b": 7.066, "c": 9.796, "beta": 126.36}, "sites": [["Li", "4e", 0, 0.2023, 0.25], ["Nd", "4e", 0, 0.7003, 0.25], ["P", "8f", 0.1384, 0.0574, 0.1643], ["P", "8f", 0.1486, 0.3423, 0.5966], ["O", "8f", 0.0655, 0.006, 0.2024], ["O", "8f", 0.0738, 0.4024, 0.4168], ["O", "8f", 0.1144, 0.2207, 0.0502], ["O", "8f", 0.1305, 0.3861, 0.7248], ["O", "8f", 0.1599, 0.1179, 0.5879], ["O", "8f", 0.2438, 0.0864, 0.3454]], "relaxed_in": "r²SCAN", "starting_structure": "a measured one from the Crystallography Open Database"}, "ground_state": {"method": "r²SCAN", "program": "our DFT code", "energy_above_hull_meV_per_atom": 0, "band_gap_eV": 6.94, "magnetic_order_without_4f_moments": "none"}, "notes_on_the_results": {"notes": ["With 2% less and more volume (steps of 0.02 in ln V), and the shape and atoms relaxed, the pressure changes by +1.18 and −1.10 GPa, which is a bulk modulus of 57.2 GPa. Each 1% of volume changes a by 0.34%, b by 0.33% and c by 0.50%, and the angles too.", "The r²SCAN gap changes by +77 meV when squeezed and by −83 meV when stretched, so dE/d ln V is −4.01 eV and dE/dP is 70.1 meV per GPa.", "The least direct gap changes by +75 meV when squeezed and by −82 meV when stretched, so its dE/d ln V is −3.92 eV and its dE/dP is 68.5 meV per GPa.", "The remaining notes are on the crystal's structure and ground state.", "Learned potentials relaxed some other structures of this formula and put them higher, and DFT didn't calculate them, so one may still be lower."]}, "run_times": {"this_property": ["Our DFT code, r²SCAN relaxation in a fixed cell, 7 runs (36 atoms, 96 k-points): from 32 s (3 steps) to 62 s (6 steps) on 16 vCPUs (AMD EPYC), summing to 5.4 min.", "Our DFT code, r²SCAN single point with band energies, 3 runs (36 atoms, 24 k-points): from 18 s (bands at 50 k-points) to 19 s (bands at 51 k-points) on 16 vCPUs (AMD EPYC), summing to 56 s.", "Together these used 1.7 vCPU-hours."]}}